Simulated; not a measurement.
{"formula": "FeNi5Ir2", "space_group": "Pbam", "property": "band gap", "method": {"name": "HSE06, without phonons or spin–orbit coupling", "program": "dft", "known_error": "In our tests HSE06 closed several narrow gaps, of up to 0.3 eV, and an optical one of 0.75 eV. A zero can also be false where the real crystal has a lower symmetry."}, "notes": ["The remaining notes are on the crystal's structure and ground state.", "r²SCAN puts the magnetic metals Cr, Fe and Co too low in energy beside many of their compounds, so one that has been made can seem unstable, most of all where that element is among its competing phases.", "r²SCAN can give a metal moments that are too large, or that the real one lacks, and can choose the wrong order."], "values": {"band_gap_eV": 0.0}, "structure": {"cell": {"a": 5.128, "b": 10.284, "c": 3.58}, "sites": [["Fe", "2a", 0, 0, 0], ["Ni", "2c", 0, 0.5, 0], ["Ni", "4g", 0.0095, 0.2478, 0], ["Ni", "4h", 0.2425, 0.6256, 0.5], ["Ir", "4h", 0.2461, 0.8741, 0.5]], "relaxed_in": "r²SCAN", "starting_structure": "a calculated one from the Alexandria database"}, "ground_state": {"method": "r²SCAN", "program": "dft", "energy_above_hull_meV_per_atom": 50, "band_gap_eV": 0.0, "band_gap_with_spin_orbit_eV": 0.0, "magnetic_order": "ferromagnetic"}, "notes_on_the_results": {"notes": ["Neither spin has a gap at the Fermi level in HSE06."]}, "run_times": {"this_property": ["HSE06 single point with band energies (16 atoms, 108 k-points, bands at 17 k-points, spin-polarised): 4.0 min on 16 vCPUs (Intel Xeon).", "HSE06 single point (16 atoms, 108 k-points, spin-polarised): 5.7 min on 16 vCPUs (Intel Xeon).", "Together these used 2.6 vCPU-hours."]}}